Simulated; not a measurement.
{"formula": "Fe4NiRh", "space_group": "C2/m", "property": "orbital make-up of the electronic states", "method": {"name": "r²SCAN, with Löwdin's projections of the states", "program": "our DFT code", "known_error": "In our tests on 61 crystals, our DFT code and VASP agreed within 0.05 eV on a centre and 1 point on a share nine times in ten, but another choice of orbitals often changes a share by 10 to 60% of itself, and typically moves a centre by 0.1 eV, or by 0.3 for an early metal's d and 0.7 for a metal's p."}, "notes": ["Our DFT code projects the states on free atoms' orbitals, made orthogonal by Löwdin's method, and our own script averages over energy, so counts and shares are approximate.", "A shell's centre is the mean energy of the middle 80% of its filled states, over all its element's atoms, and its marks are the means around their 10% and 90% points. Its count includes its share of the bonds, so a formally empty shell has one too.", "Energies are from the Fermi level, and states are counted down to −12 eV. A shell may have gaps between its marks, so its centre is a mean and needn't be a level. Weight in a distant band can pull a mark far out, and the centre too.", "Densities of states are of both spins, and are converged to about 5%, except beside narrow peaks and in dips. Those at the Fermi level are averaged over about 0.1 eV, so beside a steep edge they take in its tail.", "The rest of the states lies in shells that aren't named, such as most elements' outer s, or in no orbital, as between the atoms. Most metals' empty p shells aren't projected on, so their neighbours' counts and shares take in part of that weight.", "The remaining notes are on the crystal's structure and ground state.", "r²SCAN puts the magnetic metals Cr, Fe and Co too low in energy beside many of their compounds, so one that has been made can seem unstable, most of all where that element is among its competing phases.", "r²SCAN can give a metal moments that are too large, or that the real one lacks, and can choose the wrong order."], "caution": "The crystal's structure or ground state is in some doubt; see the notes after the results.", "structure": {"cell": {"a": 9.329, "b": 2.933, "c": 5.63, "beta": 107.31}, "sites": [["Fe", "4i", 0.33, 0, 0.6726], ["Fe", "4i", 0.3321, 0, 0.1594], ["Ni", "2a", 0, 0, 0], ["Rh", "2c", 0, 0, 0.5]], "relaxed_in": "r²SCAN", "starting_structure": "a calculated one from the Alexandria database"}, "values": {"filled_shells": {"Fe 3d": {"electrons_per_atom": 6.6, "centre_eV": -3.17, "lower_mark_eV": -5.2, "upper_mark_eV": -1.2}, "Ni 3d": {"electrons_per_atom": 8.8, "centre_eV": -2.71, "lower_mark_eV": -4.5, "upper_mark_eV": -1.4}, "Rh 4d": {"electrons_per_atom": 8.4, "centre_eV": -3.3, "lower_mark_eV": -5.5, "upper_mark_eV": -1.4}}, "states_at_the_fermi_level_per_eV_per_atom": 0.8, "mean_states_per_eV_per_atom_in_ranges_from_the_fermi_level": {"−1.5 to 0 eV": 0.71, "−0.3 to 0 eV": 0.68, "0 to 0.3 eV": 0.8, "0 to 1.5 eV": 0.91}, "shares_at_the_fermi_level_percent": {"Fe 3d": 60, "Ni 3d": 20, "Rh 4d": 7, "the rest": 13}, "states_at_the_fermi_level_per_eV_per_atom_of_its_element": {"Fe 3d": 0.72, "Ni 3d": 0.95, "Rh 4d": 0.33}}, "ground_state": {"method": "r²SCAN", "program": "our DFT code", "energy_above_hull_meV_per_atom": 46, "magnetic_order": "ferromagnetic"}, "notes_on_the_results": {"notes": ["Within 1.5 eV of the Fermi level the density of states, per eV and atom and averaged over about 0.1 eV, is highest (1.49) at the lower end of that range. Within 1.5 eV of the Fermi level it is lowest (0.31) at −0.50 eV.", "The remaining notes are on the crystal's structure and ground state.", "The ground state leaves out spin–orbit coupling, which is strong on Rh, and can change or remove the moments, and with them the order and any gap."]}, "run_times": {"this_property": ["Our DFT code, r²SCAN single point with density of states (6 atoms, 1,183 k-points, 6,348-point k-mesh for the density of states, spin-polarised): 1.8 min on 16 vCPUs (AMD EPYC)."]}}